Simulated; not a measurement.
{"material": "amorphous Hf₅₆La₂₃Al₂₁ oxide", "nominal_atomic_percent": {"Al": 7.55, "Hf": 20.14, "La": 8.27, "O": 64.03}, "how_its_cells_were_made": "The learned potential PET-MAD-S 1.6 cooled 6 melts of about 100 atoms (starting temperature 4300 to 4500 K) at 95 to 99 K/ps, with its pressure corrected to DFT's, to 45% of their starting temperature, and then to 300 K in a few ps. VASP, in r²SCAN+rVV10 without spin, then relaxed each glass's atoms and volume at 0 K. Springs kept the hot anions from pairing. So fast a quench leaves more disorder than a real glass has, and the composition may really crystallise or unmix.", "cell": "Number 2 of 6. One cell's values scatter about the glass's.", "atoms_in_the_cell": {"Al": 7, "Hf": 20, "La": 9, "O": 64}, "structure": {"method": "A learned potential's quench, last relaxed in r²SCAN+rVV10 by our DFT code.", "cubic_cell_side_angstrom": 10.932, "positions_angstrom": {"Al": [[2.64, 9.64, 10.74], [5.14, 1.14, 6.63], [4.13, 1.24, 9.63], [0.5, 3.53, 10.9], [0.75, 9.45, 8.58], [8.4, 0.44, 6.07], [2.89, 8.92, 2.54]], "Hf": [[8.38, 4.9, 1.73], [6.74, 2.74, 10.71], [9.58, 6.84, 9.74], [0.99, 2.0, 8.08], [1.25, 0.8, 1.9], [9.69, 3.33, 5.4], [0.62, 4.22, 2.83], [0.97, 5.28, 7.05], [2.54, 2.41, 5.25], [4.49, 0.52, 3.6], [0.4, 7.69, 1.79], [2.26, 6.36, 10.34], [8.17, 8.29, 1.73], [8.82, 3.09, 8.41], [9.42, 6.51, 4.29], [7.31, 5.72, 7.61], [2.8, 6.06, 3.84], [9.65, 8.13, 6.96], [5.67, 10.06, 0.9], [5.93, 6.72, 10.84]], "La": [[0.41, 10.34, 4.95], [8.03, 1.0, 2.76], [6.56, 9.54, 8.11], [6.05, 7.56, 4.34], [4.3, 4.23, 8.25], [9.76, 0.06, 10.52], [3.19, 8.03, 6.97], [4.03, 4.0, 1.57], [6.19, 3.93, 4.77]], "O": [[2.37, 1.01, 3.6], [9.63, 4.45, 3.47], [6.79, 3.66, 8.75], [5.14, 0.68, 8.3], [6.42, 4.73, 0.74], [8.09, 2.94, 1.33], [8.07, 2.59, 4.44], [1.65, 4.51, 10.02], [8.7, 9.89, 7.02], [5.77, 8.71, 10.2], [7.48, 5.66, 3.42], [9.28, 1.74, 6.87], [0.44, 2.75, 4.35], [10.7, 3.62, 7.45], [9.28, 0.15, 4.59], [10.54, 5.29, 5.59], [8.17, 4.14, 6.61], [1.46, 2.76, 1.34], [4.09, 5.92, 0.02], [5.33, 8.55, 6.53], [1.23, 9.4, 2.84], [2.2, 3.63, 6.89], [4.03, 10.66, 10.52], [0.37, 6.88, 10.88], [5.7, 5.51, 6.41], [6.09, 10.43, 3.06], [4.68, 2.81, 10.34], [10.76, 6.63, 8.02], [8.08, 1.61, 9.65], [3.95, 0.43, 5.51], [3.76, 10.31, 2.03], [8.05, 6.72, 0.28], [9.55, 6.76, 2.21], [10.32, 8.14, 5.06], [2.31, 6.24, 5.77], [2.22, 8.74, 9.28], [10.02, 8.98, 1.14], [0.69, 6.34, 3.44], [4.95, 2.38, 3.29], [8.08, 8.3, 3.67], [4.58, 2.78, 6.26], [0.4, 0.19, 8.68], [2.69, 6.16, 8.35], [10.6, 2.48, 9.77], [4.69, 5.53, 3.45], [6.08, 1.1, 0.76], [10.29, 0.84, 1.88], [2.54, 8.19, 0.94], [10.15, 8.83, 9.18], [1.35, 10.72, 0.24], [2.2, 5.5, 1.78], [0.87, 9.01, 6.91], [7.74, 10.07, 0.81], [8.13, 7.52, 8.42], [8.23, 6.85, 6.01], [3.5, 8.03, 3.89], [8.94, 5.02, 9.18], [10.4, 4.44, 1.06], [2.71, 1.93, 8.94], [5.84, 6.19, 8.95], [6.68, 0.56, 6.11], [6.06, 8.01, 1.7], [1.37, 1.16, 6.29], [2.51, 4.01, 3.89]]}}, "density": {"method": "The volume that VASP's r²SCAN+rVV10 gave after the learned potential's quench.", "known_error": "It was 4% from the measured density (root mean square) in 45 oxide glasses and dense films.", "g_per_cm3": 7.67}, "thermal_conductivity": {"method": "Calculated by the harmonic theory of Allen and Feldman, in r²SCAN+rVV10 without spin, by our plane-wave PAW DFT code. That relaxed the cell's atoms again at its volume, to 0.003 eV/Å, and found its force constants by perturbation theory, at 500 eV and Γ. They were interpolated to 4×4×4 wavevectors, with the long-ranged forces of the Born charges. A mode's diffusivity sums its couplings to the others by the heat flux, and we gave that sum's delta function a Gaussian's standard deviation of 1.1 meV, which is four spacings of the lower half of the modes. The modes have Bose–Einstein statistics, and the structure is frozen at every temperature. Anharmonicity, the long free paths of sound waves, any electrons' heat and a film's interfaces are left out.", "known_error": "It usually reads low, and it failed its check on films. For about 55 bulk oxide glasses at room temperature, it gave a median 0.8 of the measured value, and 0.65 to 1.1 for eight in ten. About a quarter of those were measured as diffusivities, which we multiplied by our own heat capacities. For 19 oxide and nitride films the median was 0.8 too, but that range was 0.5 to 1.6, and it predicted the changes between one laboratory's films no better than assuming none. In–Zn and In–Ga–Zn oxides read 0.45 to 0.75, and no oxide of Hf or Zr could be checked. Other temperatures are nearly unchecked, and the cold values can be much lower still, as Si₃N₄'s was at 100 K.", "at_300_k_w_per_m_k": 0.805, "along_x_y_and_z_at_300_k_w_per_m_k": [0.845, 0.77, 0.799], "by_temperature_w_per_m_k": {"100 K": 0.41, "150 K": 0.56, "200 K": 0.67, "250 K": 0.749, "300 K": 0.805, "400 K": 0.874, "500 K": 0.912, "600 K": 0.935}}, "dielectric_response": {"method": "Perturbation theory in r²SCAN+rVV10 by our DFT code, on a shifted 2×2×2 mesh, with the ions' part from the harmonic modes at Γ. One soft mode can dominate that part in a cell.", "known_error": "These weren't themselves checked against measurements. In 356 oxide cells both constants were a median 2% above those of a method in VASP, whose static constant erred by about 25% against measured oxides. That one was 1.6 to 1.8 times too high for five of nine films with much La or Zr, and only 0.4 to 0.6 of the four highest measured constants, those of Nb₂O₅, SrTa₂O₆, LaLuO₃ and a bismuth borate.", "electronic_dielectric_constant": 4.09, "static_dielectric_constant": 20.3, "mean_born_charges_e": {"Al": 2.82, "Hf": 4.74, "La": 4.24, "O": -2.39}}, "run_times": ["r²SCAN+rVV10 relaxation, perturbation theory with a field and Allen–Feldman sums in our DFT code (100 atoms): 825 s on 16 vCPUs (AMD EPYC)."]}